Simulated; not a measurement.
{"formula": "Nb3CrB7", "space_group": "Cmcm", "property": "magnetic ground state among collinear orders", "method": {"name": "r²SCAN", "program": "dft", "known_error": "On metals of V to Ni other than oxides and halides in our tests, it told rightly whether a magnet has a net moment or is an antiferromagnet in 82 of 96, made strong magnets' net moments 14% too large on average, and gave moments to 13 of 22 that have no magnetic order. Its competing phases and elements may have used any of our builds. Put on one zero, their energies agreed within 0.13 meV per atom in nine of ten, but about one magnetic run in fifty ended in another state."}, "notes": ["The moments are spins alone, and a site's is that within a sphere whose radius is about 0.4 of its atom's shortest bond.", "A label such as Nb2 counts that element's sites, in the structure's order.", "The polarisation is averaged over about 0.1 eV.", "Moments that are too large can reverse the polarisation's sign, as they do in iron.", "r²SCAN puts the magnetic metals Cr, Fe and Co too low in energy beside many of their compounds, so one that has been made can seem unstable, most of all where that element is among its competing phases.", "In our tests r²SCAN made most magnetic metals' net moments too large, a few by over half. A weak moment can be several times too large, and even a large one may not be real."], "caution": "Some of these results are doubtful; see the notes after them.", "values": {"magnetic_order": "ferromagnetic", "kind_of_order_is_decided_in_this_method": true, "net_moment_μB_per_formula_unit": 1.07, "magnetisation_T": 0.12, "site_moments_μB": {"Nb2": -0.04, "Cr": 1.08}, "spin_polarisation_at_fermi_level_percent": 8, "list_of_orders": [{"order": "parallel spins", "energy_meV_per_magnetic_atom": 0}, {"order": "spins opposed in none of the Cr–Cr pairs at 3.17 Å, half at 4.65 Å and none at 7.36 Å", "energy_meV_per_magnetic_atom": 6.0}, {"order": "spins opposed in none of the Cr–Cr pairs at 3.17 Å, none at 4.65 Å and all at 7.36 Å", "energy_meV_per_magnetic_atom": 14.8}, {"order": "spins opposed in none of the Cr–Cr pairs at 3.17 Å, half at 4.65 Å and all at 7.36 Å", "energy_meV_per_magnetic_atom": 18.4}, {"order": "spins opposed in all of the Cr–Cr pairs at 3.17 Å, all at 4.65 Å and half at 7.36 Å", "energy_meV_per_magnetic_atom": 155}]}, "structure": {"cell": {"a": 3.175, "b": 14.369, "c": 8.883}, "sites": [["Nb", "4c", 0, 0.2481, 0.25], ["Nb", "8f", 0, 0.1071, 0.5528], ["Cr", "4c", 0, 0.0474, 0.25], ["B", "4c", 0, 0.4345, 0.25], ["B", "8f", 0, 0.2724, 0.5331], ["B", "8f", 0, 0.3668, 0.6512], ["B", "8f", 0, 0.4852, 0.593]], "relaxed_in": "r²SCAN", "starting_structure": "a calculated one from the Alexandria database"}, "ground_state": {"method": "r²SCAN", "program": "dft", "energy_above_hull_meV_per_atom": 1}, "notes_on_the_results": {"notes": ["By their coarse meshes of k-points, the list's energies can be several meV off.", "This is the lowest state found from 19 collinear starts. The list's distances and energies, per Cr, are from rougher runs with fewer k-points, on the structure relaxed from parallel spins. With the full k-points, and relaxed only where that promised a gain, the best other state lies 8.0 meV per Cr higher. The list leaves out further states, from +18.7 up."]}}